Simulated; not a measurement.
{"material": "Hf0.5Zr0.5O2 with C on 3.12% of the cation sites, stress-free", "series": ["Hf0.5Zr0.5O2 with 1 X on cation sites, in a cell of 32 formula units, stress-free: the element X changes", "Fluorite oxides with 1 C on cation sites, in a cell of 32 formula units, stress-free: the host changes", "Hf0.5Zr0.5O2 with n C on cation sites, in a cell of 32 formula units, stress-free: the number n changes"], "method": "Plane-wave PAW DFT in our DFT code, with static nuclei, in a neutral periodic cell of 32 formula units, Zr16Hf15CO64. Structures were searched with the learned potential PET-MAD, which also proposed the steps, and relaxed on r²SCAN+rVV10's forces at the k-point (¼, ¼, ¼). Values in r²SCAN, PBEsol and LDA are each relaxed again in that functional, on its own lattice, and HSE06's are single points on the r²SCAN+rVV10 structures. Energies, gaps and charges are taken on four k-points that include Γ, after a search for lower electronic states, which also tries spin in the main method, and in the others if the gap is narrow. A gap is between the last filled and the first empty level there, a defect's included. The smooth cutoff is centred at 570 eV, or 510 eV in HSE06. The cell's edges are free and its angles held, but for the monoclinic phase's own. The polar phase's long axis is a, its polar and spacer layers alternate along b, and its polar axis is c. Space groups are those of the pure oxides. Each phase was tested for a plateau by relaxing its atoms further, towards 0.001 eV/Å, and then its cell if they moved, and any fall of over 0.5 meV per formula unit was kept. The cations are in one fixed quasi-random arrangement. Coordinations are Hoppe's effective ones, with their weighted bond lengths. The search for the tetragonal phase leans against forms in which Hf and Zr lose their eighth bond, and of two searches for a sevenfold phase, one that keeps it whole is preferred to one that half collapses. Two cells' levels are lined up by the mean electrostatic potential at their O atoms. There is no vibrational, surface or interface energy.", "known_errors": ["The checks against measurements give mean differences, for r²SCAN+rVV10 unless another method is named. Our marks were set beforehand. A value's is in brackets, and changes between compositions or stresses have to be within 50% of their size, with 80% going the right way.", "The polar phase's lattice constants, against measured ones of HfO2 with Ce, Y or Zr and of ZrO2: 0.6% off on 16 values (mark 1%). This met our marks.", "The HSE06 gap, against a film of Hf0.5Zr0.5O2: 6% too high on 1 value (mark 10%). This met our marks.", "The tetragonal phase's energy over the monoclinic's at 0 K, against the heats of that change in hot HfO2 and ZrO2: 28% too high on 2 values (mark 30%); the change is 98% off. This missed our marks.", "Whether the dopants with which one lab found a high remanent polarisation (Y, La, Sr, Ba, Nd, Sm and Er) favour polar over monoclinic HfO2, at 6.25%, more than those with a low one (Al, Ga, In, Mg, Co and Ni): 42 of 42 pairs go the right way. This met our marks. The order within either group wasn't tested.", "Which way HfO2's phases move with more Y, Sr, Ba, Mg or Ce, against experiment: 5 of 6 go the right way. This met our marks. The wrong one is Mg's.", "Other dopants weren't checked, nor the effects of vacancies or strain.", "VASP's r²SCAN+rVV10 differs by 6% on 23 energies (of 36 meV per formula unit on average).", "In undoped crystals, on 33 energies (of 47 meV per formula unit on average), the differences from the RPA are 6% for r²SCAN+rVV10, 33% for r²SCAN, 13% for PBEsol, 35% for LDA and 50% for HSE06.", "A doped cell's stress-free phases are searched twice, the second time harder. So a lower form may remain.", "Another quasi-random arrangement of the dopants changed 84 energies between phases by 24% on average, and 28 meV per formula unit at most."], "doubts": ["Some of these results are doubtful; see the notes after them."], "energy_over_the_polar_phase_meV_per_formula_unit": {"monoclinic (P2₁/c)": {"r²SCAN+rVV10": -40.3, "r²SCAN": -57.6, "PBEsol": -57.5, "LDA": -45.2, "HSE06": -70.0, "methods_agree_on_the_sign": "yes"}, "antipolar orthorhombic (Pbca)": {"r²SCAN+rVV10": -12.8, "r²SCAN": -9.6, "PBEsol": -10.7, "LDA": -12.4, "HSE06": -7.4, "methods_agree_on_the_sign": "yes"}, "tetragonal (P4₂/nmc)": {"r²SCAN+rVV10": 38.8, "r²SCAN": 38.4, "PBEsol": 37.4, "LDA": 30.9, "HSE06": 37.1, "methods_agree_on_the_sign": "yes"}}, "lowest_of_these": {"r²SCAN+rVV10": "monoclinic", "r²SCAN": "monoclinic", "PBEsol": "monoclinic", "LDA": "monoclinic", "HSE06": "monoclinic"}, "changes": {"from": "Hf0.5Zr0.5O2, stress-free", "the monoclinic (P2₁/c) phase's energy over the polar phase's, in meV per formula unit": {"r²SCAN+rVV10": -1.4, "r²SCAN": -1.9, "PBEsol": -1.1, "LDA": -1.0, "HSE06": -4.4, "methods_agree_on_the_sign": "too close to tell"}, "the antipolar orthorhombic (Pbca) phase's energy over the polar phase's, in meV per formula unit": {"r²SCAN+rVV10": 4.0, "r²SCAN": 3.4, "PBEsol": 3.3, "LDA": 3.5, "HSE06": 3.1, "methods_agree_on_the_sign": "yes"}, "the tetragonal (P4₂/nmc) phase's energy over the polar phase's, in meV per formula unit": {"r²SCAN+rVV10": -15.1, "r²SCAN": -18.0, "PBEsol": -13.1, "LDA": -8.3, "HSE06": -17.1, "methods_agree_on_the_sign": "yes"}, "the polar phase's gap, in eV": {"r²SCAN+rVV10": -0.4, "r²SCAN": -0.37, "PBEsol": -0.39, "LDA": -0.45, "HSE06": -0.41, "methods_agree_on_the_sign": "yes"}, "the polar phase's last filled and first empty levels, in eV": {"HSE06": [0.14, -0.26]}}, "phases": {"polar orthorhombic (Pca2₁)": {"search": "PET-MAD relaxed 51 starts, of which 51 kept this phase, and r²SCAN+rVV10 refined 2.", "r²SCAN+rVV10": {"a_b_c_A": [5.25, 5.045, 5.067], "volume_per_cation_site_A3": 33.55, "by_element": {"C": {"coordination": 3.0, "bond_A": 1.288, "bader_charge_e": 2.36}, "Hf": {"coordination": 6.7, "bond_A": 2.13, "bader_charge_e": 2.73}, "Zr": {"coordination": 6.7, "bond_A": 2.142, "bader_charge_e": 2.69}, "O": {"coordination": 3.3, "bond_A": 2.094, "bader_charge_e": -1.35}}, "mean_anion_shifts_from_fluorite_A": {"tetragonal_along_a": 0.35, "polar_along_c": 0.274, "antipolar_along_c": 0.28}, "rms_shift_from_the_pure_phase_A": 0.17}, "r²SCAN": {"a_b_c_A": [5.266, 5.057, 5.081]}, "PBEsol": {"a_b_c_A": [5.242, 5.041, 5.06]}, "LDA": {"a_b_c_A": [5.196, 5.002, 5.018]}, "gap_eV": {"r²SCAN+rVV10": 4.18, "r²SCAN": 4.21, "PBEsol": 3.64, "LDA": 3.6, "HSE06": 5.31}}, "monoclinic (P2₁/c)": {"search": "PET-MAD relaxed 51 starts, of which 50 kept this phase, and r²SCAN+rVV10 refined 2.", "r²SCAN+rVV10": {"a_b_c_A": [5.299, 5.131, 5.186], "angles_deg": [90.0, 90.0, 99.3], "volume_per_cation_site_A3": 34.78, "by_element": {"C": {"coordination": 3.0, "bond_A": 1.284, "bader_charge_e": 2.39}, "Hf": {"coordination": 6.7, "bond_A": 2.126, "bader_charge_e": 2.72}, "Zr": {"coordination": 6.6, "bond_A": 2.138, "bader_charge_e": 2.68}, "O": {"coordination": 3.3, "bond_A": 2.091, "bader_charge_e": -1.35}}}, "r²SCAN": {"a_b_c_A": [5.323, 5.151, 5.187], "angles_deg": [90.0, 90.0, 99.5]}, "PBEsol": {"a_b_c_A": [5.298, 5.131, 5.176], "angles_deg": [90.0, 90.0, 99.7]}, "LDA": {"a_b_c_A": [5.248, 5.087, 5.141], "angles_deg": [90.0, 90.0, 99.7]}, "gap_eV": {"r²SCAN+rVV10": 4.23, "r²SCAN": 4.25, "PBEsol": 3.69, "LDA": 3.66, "HSE06": 5.33}, "last_filled_and_first_empty_levels'_shifts_from_the_polar_phase_eV": {"HSE06": [0.04, 0.06]}}, "antipolar orthorhombic (Pbca)": {"search": "PET-MAD relaxed 51 starts, of which 51 kept this phase, and r²SCAN+rVV10 refined 2.", "r²SCAN+rVV10": {"a_b_c_A": [5.237, 5.021, 5.072], "volume_per_cation_site_A3": 33.34, "by_element": {"C": {"coordination": 3.0, "bond_A": 1.289, "bader_charge_e": 2.36}, "Hf": {"coordination": 6.8, "bond_A": 2.132, "bader_charge_e": 2.73}, "Zr": {"coordination": 6.7, "bond_A": 2.145, "bader_charge_e": 2.69}, "O": {"coordination": 3.3, "bond_A": 2.095, "bader_charge_e": -1.35}}}, "r²SCAN": {"a_b_c_A": [5.248, 5.036, 5.086]}, "PBEsol": {"a_b_c_A": [5.231, 5.017, 5.065]}, "LDA": {"a_b_c_A": [5.19, 4.977, 5.022]}, "gap_eV": {"r²SCAN+rVV10": 4.06, "r²SCAN": 4.08, "PBEsol": 3.54, "LDA": 3.5, "HSE06": 5.19}, "last_filled_and_first_empty_levels'_shifts_from_the_polar_phase_eV": {"HSE06": [0.02, -0.1]}}, "tetragonal (P4₂/nmc)": {"search": "PET-MAD relaxed 91 starts, of which 91 kept this phase, and r²SCAN+rVV10 refined 7.", "r²SCAN+rVV10": {"a_b_c_A": [5.203, 5.082, 5.074], "volume_per_cation_site_A3": 33.54, "by_element": {"C": {"coordination": 3.0, "bond_A": 1.292, "bader_charge_e": 2.36}, "Hf": {"coordination": 6.5, "bond_A": 2.126, "bader_charge_e": 2.74}, "Zr": {"coordination": 6.3, "bond_A": 2.136, "bader_charge_e": 2.69}, "O": {"coordination": 3.2, "bond_A": 2.093, "bader_charge_e": -1.35}}, "rms_shift_from_the_pure_phase_A": 0.29, "share_of_Hf_and_Zr_with_eight_bonds_of_those_that_vacancies_allow": 0.55}, "r²SCAN": {"a_b_c_A": [5.228, 5.096, 5.088]}, "PBEsol": {"a_b_c_A": [5.192, 5.078, 5.07]}, "LDA": {"a_b_c_A": [5.105, 5.031, 5.025]}, "gap_eV": {"r²SCAN+rVV10": 4.63, "r²SCAN": 4.62, "PBEsol": 4.1, "LDA": 4.12, "HSE06": 5.79}, "last_filled_and_first_empty_levels'_shifts_from_the_polar_phase_eV": {"HSE06": [-0.17, 0.31]}}, "non-polar orthorhombic (Pbcn)": {"search": "PET-MAD relaxed 51 starts, of which 48 kept this phase, and r²SCAN+rVV10 refined 7.", "not_found": "In r²SCAN+rVV10 it relaxed to a structure nearer to the tetragonal phase. It ended 0.29 Å rms from the pure tetragonal phase, with 2 atoms over 0.7 Å from its sites, and 13% of the way to the antipolar phase. That end lies at +42.2 meV per formula unit from the polar phase."}}, "r²SCAN+rVV10_structure_of_the_polar_phase": {"cell_A": [[10.499, 0.0, 0.0], [0.0, 10.091, 0.0], [0.0, 0.0, 10.133]], "fractional_positions": {"C": "0.0537 0.8963 0.0140", "Hf": "0.0138 0.0152 0.4967; 0.9815 0.2409 0.7551; 0.0123 0.5057 0.5033; 0.9780 0.7368 0.2581; 0.2656 0.2460 0.4967; 0.2624 0.7476 0.4993; 0.4829 0.2470 0.2478; 0.4830 0.2465 0.7498; 0.5173 0.5084 0.9978; 0.5145 0.5127 0.5017; 0.4819 0.7470 0.2528; 0.7343 0.0179 0.7490; 0.7665 0.2408 0.9996; 0.7673 0.2464 0.4983; 0.7590 0.7471 0.0093", "Zr": "0.9821 0.2377 0.2393; 0.0149 0.5139 0.0008; 0.9877 0.7452 0.7428; 0.2359 0.0191 0.2443; 0.2296 0.0238 0.7457; 0.2589 0.2428 0.9976; 0.2310 0.5090 0.2524; 0.2331 0.5101 0.7491; 0.2744 0.7322 0.0036; 0.5141 0.0137 0.9981; 0.5165 0.0148 0.4987; 0.4826 0.7471 0.7480; 0.7352 0.0169 0.2441; 0.7322 0.5093 0.2513; 0.7355 0.5132 0.7528; 0.7623 0.7490 0.5022", "O": "0.1371 0.1520 0.1298; 0.1152 0.1459 0.3728; 0.1310 0.1483 0.6164; 0.1290 0.1649 0.8621; 0.0642 0.4145 0.1788; 0.1808 0.4130 0.4336; 0.0643 0.4143 0.6830; 0.1856 0.4230 0.9354; 0.1318 0.6510 0.1301; 0.1104 0.6436 0.3797; 0.1325 0.6487 0.6252; 0.1183 0.6556 0.8765; 0.0572 0.9036 0.1416; 0.1739 0.9072 0.4135; 0.0670 0.9158 0.6767; 0.1609 0.9146 0.9518; 0.3833 0.1109 0.1233; 0.3652 0.1114 0.3720; 0.3806 0.1120 0.6234; 0.3658 0.1047 0.8744; 0.3167 0.3448 0.1836; 0.4322 0.3455 0.4300; 0.3152 0.3435 0.6776; 0.4325 0.3422 0.9283; 0.3845 0.6087 0.1251; 0.3623 0.6129 0.3758; 0.3818 0.6121 0.6235; 0.3705 0.6047 0.8743; 0.3153 0.8443 0.1780; 0.4293 0.8469 0.4299; 0.3117 0.8468 0.6795; 0.4241 0.8458 0.9277; 0.6265 0.1523 0.1223; 0.6169 0.1514 0.3729; 0.6322 0.1525 0.6244; 0.6115 0.1474 0.8736; 0.5640 0.4153 0.1796; 0.6804 0.4148 0.4314; 0.5640 0.4163 0.6823; 0.6832 0.4154 0.9305; 0.6313 0.6487 0.1267; 0.6116 0.6504 0.3779; 0.6333 0.6481 0.6275; 0.6140 0.6517 0.8790; 0.5656 0.9124 0.1785; 0.6823 0.9167 0.4332; 0.5653 0.9161 0.6806; 0.6885 0.9150 0.9314; 0.8707 0.1132 0.1258; 0.8676 0.1077 0.3747; 0.8822 0.1098 0.6212; 0.8540 0.1251 0.8634; 0.8160 0.3489 0.1755; 0.9306 0.3440 0.4252; 0.8166 0.3493 0.6730; 0.9306 0.3515 0.9260; 0.8822 0.6115 0.1275; 0.8635 0.6102 0.3773; 0.8842 0.6113 0.6257; 0.8657 0.6284 0.8782; 0.8134 0.8396 0.1880; 0.9315 0.8447 0.4293; 0.8187 0.8466 0.6856; 0.9559 0.8577 0.9512"}}, "notes_on_the_results": {"doubts": ["The cell that is listed as tetragonal is so only on average. It has distorted with the cell's own period, and only 55% of the Hf and Zr that could have eight bonds keep them. An undistorted tetragonal phase would lie higher."]}, "run_times": ["one phase's search with PET-MAD, and its r²SCAN+rVV10 relaxations in our DFT code, 10 runs (96 atoms): 171 to 1,694 s each on 8 vCPUs (AMD EPYC, Intel Xeon).", "tighter r²SCAN+rVV10 relaxations of the phases in our DFT code, 4 runs (96 atoms): 60 to 94 s each on 8 vCPUs (AMD EPYC).", "r²SCAN+rVV10 single points in our DFT code, with a search for lower electronic states and Bader charges (96 atoms): 2,456 s on 8 vCPUs (Intel Xeon).", "the phases, bands and saddle relaxed again in r²SCAN, in our DFT code, with steps from PET-MAD (96 atoms): 3,627 s on 8 vCPUs (Intel Xeon).", "tighter r²SCAN relaxations of the phases in our DFT code (96 atoms): 237 s on 8 vCPUs (AMD EPYC).", "r²SCAN single points in our DFT code, with a search for lower electronic states (96 atoms): 626 s on 8 vCPUs (AMD EPYC).", "the phases, bands and saddle relaxed again in PBEsol, in our DFT code, with steps from PET-MAD (96 atoms): 1,457 s on 8 vCPUs (AMD EPYC).", "tighter PBEsol relaxations of the phases in our DFT code (96 atoms): 303 s on 8 vCPUs (Intel Xeon).", "PBEsol single points in our DFT code, with a search for lower electronic states (96 atoms): 294 s on 8 vCPUs (Intel Xeon).", "the phases, bands and saddle relaxed again in LDA, in our DFT code, with steps from PET-MAD (96 atoms): 4,713 s on 8 vCPUs (Intel Xeon).", "tighter LDA relaxations of the phases in our DFT code (96 atoms): 291 s on 8 vCPUs (Intel Xeon).", "LDA single points in our DFT code, with a search for lower electronic states (96 atoms): 156 s on 8 vCPUs (AMD EPYC).", "HSE06 single points in our DFT code, with a search for lower electronic states (96 atoms): 3,648 s on 16 vCPUs (Intel Xeon).", "HSE06 single points in our DFT code, with a search for lower electronic states (96 atoms): 13 s on one H100."]}